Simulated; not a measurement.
{"formula": "C7H4AgBrO3", "space_group": "P2_1/c", "property": "band gap", "method": {"name": "HSE06, without phonons or spin–orbit coupling, but for the values that name the coupling", "program": "dft", "known_error": "In our tests on 80 compounds of Cu or Ag, HSE06 missed the measured gap by 0.35 eV on average, and was usually too narrow."}, "notes": ["Coordinates of k are in the reciprocal axes of the conventional cell."], "structure": {"cell": {"a": 6.919, "b": 8.201, "c": 14.263, "beta": 116.02}, "sites": [["Ag", "4e", 0.0605, 0.029, 0.105], ["H", "4e", 0.0867, 0.1668, 0.3144], ["H", "4e", 0.2375, 0.7411, 0.7944], ["H", "4e", 0.3305, 0.5238, 0.1353], ["H", "4e", 0.3908, 0.5831, 0.4499], ["C", "4e", 0.1572, 0.196, 0.4843], ["C", "4e", 0.193, 0.536, 0.8762], ["C", "4e", 0.2205, 0.0264, 0.4733], ["C", "4e", 0.2535, 0.696, 0.8689], ["C", "4e", 0.3099, 0.5733, 0.0613], ["C", "4e", 0.3404, 0.7057, 0.4568], ["C", "4e", 0.3698, 0.7308, 0.0527], ["O", "4e", 0.0799, 0.217, 0.901], ["O", "4e", 0.1112, 0.0571, 0.2898], ["O", "4e", 0.1822, 0.2423, 0.5723], ["Br", "4e", 0.498, 0.6396, 0.6756]], "relaxed_in": "r²SCAN+rVV10", "starting_structure": "a measured one from the Crystallography Open Database"}, "values": {"band_gap_eV": 3.6, "gap_type": "indirect", "valence_top_at": "zone-boundary point k = (0, 0.5, 0.5)", "conduction_bottom_at": "zone-boundary point k = (0.5, 0, 0)", "least_direct_gap_eV": 3.64, "least_direct_gap_at": "zone-boundary point k = (0.5, 0, 0)", "band_gap_with_spin_orbit_eV": 3.58}, "ground_state": {"method": "r²SCAN+rVV10", "program": "dft", "energy_above_hull_meV_per_atom": 262, "band_gap_eV": 2.71, "magnetic_order": "none"}, "notes_on_the_results": {"notes": ["The gap with spin–orbit coupling is HSE06's, less the 0.02 eV that the coupling takes from the gap in r²SCAN on this structure.", "The remaining notes are on the crystal's structure and ground state.", "Its volume ends 6% smaller than in the measured structure from which it began. The calculation leaves out thermal and zero-point expansion."]}, "run_times": {"this_property": ["HSE06 single point with band energies (64 atoms, 18 k-points, bands at 6 k-points): 57 s on 32 vCPUs (AMD EPYC).", "r²SCAN single point, 2 runs (64 atoms): 11 s (18 k-points) and 22 s (75 k-points) on 16 vCPUs.", "r²SCAN single point with band energies, 2 runs (64 atoms, 18 k-points): 25 s (bands at 44 k-points) and 25 s (bands at 42 k-points) on 16 vCPUs (AMD EPYC).", "r²SCAN+SOC single point with band energies (64 atoms, 18 k-points, with a search for the band edges over many further k-points): 53 s on 16 vCPUs (AMD EPYC).", "Together these used 67 vCPU-minutes.", "Of these, the runs added for a study of the band edges with spin–orbit coupling (methods run: r²SCAN, r²SCAN+SOC) used 36 vCPU-minutes.", "A calculation may also rest on runs that weren't added for it."]}}